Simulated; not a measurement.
{"formula": "Ca2NiRh3", "space_group": "R-3m", "property": "relaxed structure and formation energy", "method": {"name": "r²SCAN", "program": "dft", "known_error": "On alloys and other crystals with few anions or none in our tests, it missed measured formation enthalpies by 0.05 eV per atom and volumes by 1.5% on average. Its competing phases and elements may have used any of our builds. Put on one zero, their energies agreed within 0.13 meV per atom in nine of ten, but about one magnetic run in fifty ended in another state."}, "notes": ["A learned potential took the relaxation's first steps, and DFT finished it. No distortion of lower symmetry was looked for, except any that an order of spins or orbitals brings, so the crystal may be unstable against one.", "The hull is built from a list of measured and predicted phases of these elements, in the same method. Most of those were relaxed by a learned potential and then loosely by DFT, which in a few left the potential's cell as it was.", "In our tests the cohesive energies of 22 transition metals missed by 0.4 eV per atom on average, and a compound carries its elements' errors in proportion.", "The states at the Fermi level are averaged over about 0.1 eV.", "The formation energy is relative to fcc Ca, ferromagnetic fcc Ni and fcc Rh.", "Our list of phases has no other structure of this formula, so none was compared."], "structure": {"cell": {"a": 5.307, "c": 12.477}, "sites": [["Ca", "6c", 0, 0, 0.3747], ["Ni", "3a", 0, 0, 0], ["Rh", "9d", 0.5, 0, 0.5]], "relaxed_in": "r²SCAN", "before_relaxation": {"source": "a calculated one from the Alexandria database", "space_group": "R-3m", "cell": {"a": 5.369, "c": 12.605}, "sites": [["Ca", "6c", 0, 0, 0.3747], ["Ni", "3a", 0, 0, 0], ["Rh", "9d", 0.5, 0, 0.5]]}}, "values": {"formation_energy_eV_per_atom": -0.398, "energy_above_hull_meV_per_atom": 0, "cohesive_energy_eV_per_atom": 4.59, "band_gap_eV": 0.0, "states_at_fermi_level_per_eV_per_atom": 0.78, "unenhanced_sommerfeld_coefficient_mJ_per_K2_per_mol_of_atoms": 1.84, "density_g_per_cm3": 7.33, "volume_Å3_per_atom": 16.91, "magnetic_order": "none", "dimensions_of_bonding": 3, "is_polar": false, "nearest_neighbours_Å": {"Ni–Rh": 2.58, "Ca–Rh": 3.01}, "neighbours": {"Ca": "9 Rh (3 at 3.01 and 6 at 3.08 Å), 3 Ni at 3.11 Å and 4 Ca (1 at 3.13 and 3 at 3.23 Å)", "Ni": "6 Rh at 2.58 Å and 6 Ca at 3.11 Å [icosahedron]", "Rh": "2 Ni at 2.58 Å, 4 Rh at 2.65 Å and 6 Ca (2 at 3.01 and 4 at 3.08 Å) [icosahedron]"}, "lowest_mixture_of_other_formulas": [{"formula": "CaNiRh", "space_group": "P4_122", "share_of_atoms": 0.5, "formation_energy_eV_per_atom": -0.345, "structure_is_from": "our own calculations"}, {"formula": "CaRh2", "space_group": "P6_3/mmc", "share_of_atoms": 0.5, "formation_energy_eV_per_atom": -0.448, "structure_is_by_analogy": true}], "energy_above_that_mixture_meV_per_atom": -1}, "notes_on_the_results": {"notes": ["The relaxed crystal is itself among the listed phases, one from Alexandria.", "No lower state came from starting with parallel or opposed spins. The first, coarse run had moments, which died in the relaxation."]}, "run_times": {"relaxation_and_ground_state": ["The learned potential PET-OMat, first guess at the structure, which DFT may not use (6 atoms): 13 s on 4 vCPUs (AMD EPYC).", "r²SCAN single point, 10 runs: from 8 s (6 atoms, 108 k-points, spin-polarised) to 29 s (12 atoms, 200 k-points, spin-polarised, light settings) on 4 vCPUs (AMD EPYC), summing to 2.5 min.", "r²SCAN single point, 3 runs (12 atoms, spin-polarised, light settings): from 18 s to 23 s (both of those: 200 k-points) on 16 vCPUs (AMD EPYC), summing to 59 s.", "r²SCAN relaxation, 2 runs (6 atoms, 7×7×7 k-mesh, spin-polarised, 6 steps): 11 s each on 16 vCPUs (AMD EPYC).", "r²SCAN single point with band energies (6 atoms, 448 k-points, bands at 247 k-points): 23 s on 4 vCPUs (AMD EPYC).", "Together these used 34 vCPU-minutes."]}}